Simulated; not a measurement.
{"formula": "Gd2Mo2C3", "space_group": "C2/m", "property": "relaxed structure and formation energy", "method": {"name": "r²SCAN", "program": "dft", "known_error": "On alloys and other crystals with few anions or none in our tests, it missed measured formation enthalpies by 0.05 eV per atom and volumes by 1.5% on average. Its competing phases and elements may have used any of our builds. Put on one zero, their energies agreed within 0.13 meV per atom in nine of ten, but about one magnetic run in fifty ended in another state."}, "notes": ["A learned potential took the relaxation's first steps, and DFT finished it. No distortion of lower symmetry was looked for, except any that an order of spins or orbitals brings, so the crystal may be unstable against one.", "The hull is built from a list of measured and predicted phases of these elements, in the same method. Most of those were relaxed by a learned potential and then loosely by DFT, which in a few left the potential's cell as it was.", "In our tests the cohesive energies of 22 transition metals missed by 0.4 eV per atom on average, and a compound carries its elements' errors in proportion.", "The states at the Fermi level are averaged over about 0.1 eV.", "A label such as C1 counts that element's sites, in the structure's order.", "r²SCAN can choose the wrong magnetic order in a metal."], "caution": "Some of these results are doubtful; see the notes after them.", "structure": {"cell": {"a": 11.896, "b": 3.365, "c": 5.773, "beta": 113.6}, "sites": [["Gd", "4i", 0.3917, 0, 0.1809], ["Mo", "4i", 0.1587, 0, 0.3238], ["C", "2a", 0, 0, 0], ["C", "4i", 0.2497, 0, 0.73]], "relaxed_in": "r²SCAN", "before_relaxation": {"source": "a measured one from the Crystallography Open Database", "space_group": "C2/m", "cell": {"a": 11.87, "b": 3.357, "c": 5.756, "beta": 113.11}, "sites": [["Gd", "4i", 0.3915, 0, 0.1806], ["Mo", "4i", 0.1577, 0, 0.3259], ["C", "2a", 0, 0, 0], ["C", "4i", 0.2512, 0, 0.732]]}}, "values": {"formation_energy_eV_per_atom": -0.376, "energy_above_hull_meV_per_atom": 0, "cohesive_energy_eV_per_atom": 6.4, "band_gap_eV": 0.0, "states_at_fermi_level_per_eV_per_atom": 0.24, "unenhanced_sommerfeld_coefficient_mJ_per_K2_per_mol_of_atoms": 0.56, "density_g_per_cm3": 8.51, "volume_Å3_per_atom": 15.13, "magnetic_order": "antiferromagnetic", "kind_of_order_is_decided_in_this_method": true, "net_moment_μB_per_formula_unit": 0.0, "dimensions_of_bonding": 3, "is_polar": false, "nearest_neighbours_Å": {"Mo–C": 2.06, "Gd–C": 2.47}, "neighbours": {"Gd": "5 C (1 at 2.47, 2 at 2.57 and 2 at 2.58 Å), 7 Mo at 3.19 to 3.57 Å and 5 Gd (2 at 3.36, 1 at 3.55 and 2 at 3.60 Å)", "Mo": "4 C (1 at 2.06, 2 at 2.09 and 1 at 2.15 Å), 4 Mo (2 at 2.86 and 2 at 3.36 Å) and 7 Gd at 3.19 to 3.57 Å", "C1": "2 Mo at 2.06 Å (180° apart) and 4 Gd at 2.58 Å", "C2": "3 Mo (2 at 2.09 and 1 at 2.15 Å) and 3 Gd (1 at 2.47 and 2 at 2.57 Å)"}, "lowest_mixture_of_other_formulas": [{"formula": "Gd5Mo2C7", "space_group": "Cmmm", "share_of_atoms": 0.769, "formation_energy_eV_per_atom": -0.393, "structure_is_by_analogy": true}, {"formula": "Mo", "share_of_atoms": 0.132}, {"formula": "GdMo4C4", "space_group": "I4/m", "share_of_atoms": 0.099, "formation_energy_eV_per_atom": -0.259, "structure_is_by_analogy": true}], "energy_above_that_mixture_meV_per_atom": -48}, "measured": ["Measured at 295 K: a = 11.870 Å, b = 3.357 Å, c = 5.756 Å and β = 113.11° (Zeitschrift für Kristallographie - New Crystal Structures 220, 129, 2005; COD 8102897). The relaxed volume is 0.4% larger. In the measured cell, the relaxed fractional coordinates put every atom within 0.02 Å of its measured place.", "Measured: volume 15.07 Å³/atom (293 K, diffraction)."], "notes_on_the_results": {"notes": ["Through its 5 C, Gd shares edges with 5 Gd and 3 Mo, and corners with 2 Gd (Gd–C–Gd 180°) and 7 Mo. Through its 4 C, Mo shares edges with 3 Gd and 2 Mo, and corners with 7 Gd and 3 Mo (Mo–C–Mo 107 to 180°).", "The formation energy is relative to ferromagnetic hcp Gd, bcc Mo and graphite.", "Learned potentials relaxed some other structures of this formula and put them higher, and DFT didn't calculate them, so one may still be lower. The nearest is in space group P2_1/c, and is estimated to lie about 40 meV per atom higher.", "The relaxed crystal is itself among the listed phases, one from the Materials Project, and the Materials Project or the COD lists a sample in its space group.", "Its electrons could fill whole bands, but these overlap the next by at least 0.81 eV."]}, "run_times": {"relaxation_and_ground_state": ["r²SCAN single point (7 atoms, 96 k-points, spin-polarised): 10 s on 4 vCPUs (AMD EPYC).", "r²SCAN single point, 18 runs (spin-polarised): from 8 s (7 atoms, 432 k-points, light settings) to 48 s (28 atoms, 120 k-points, light settings) on 16 vCPUs (AMD EPYC), summing to 4.8 min.", "r²SCAN relaxation, 2 runs (spin-polarised, 6 steps): 15 s (7 atoms, 384 k-points) and 33 s (14 atoms, 450 k-points) on 16 vCPUs (AMD EPYC).", "r²SCAN single point with band energies (14 atoms, 450 k-points, bands at 314 k-points, spin-polarised): 43 s on 16 vCPUs (AMD EPYC).", "Together these used 1.7 vCPU-hours."]}}